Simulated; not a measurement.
{"formula": "Ti3O(PO4)3", "space_group": "P2_1/m", "property": "effective masses", "method": {"name": "r²SCAN+U without spin–orbit coupling or phonons, as the bare bands' conductivity masses, averaged over each edge's carriers at 300 K", "program": "The DFT code and BoltzTraP2 26.3.1"}, "notes": ["A carrier's mass is the harmonic mean over directions.", "The distance to the next band is the least at one k-point, among the states within 0.1 eV of the edge.", "The moments are held in their order, which a real crystal may have lost at 300 K. Another order, even of nearly the same energy, can halve or double a heavy mass.", "Values are capped at 50 mₑ. A heavier mass is only rough, and the interpolation's noise can make it far too light.", "These masses can depend strongly on the U, and with the same U two codes differed by a quarter in one of our tests. Real carriers in such a crystal may hop as small polarons, which are left out.", "Coordinates of k are in the reciprocal axes of the conventional cell.", "The remaining notes are on the crystal's structure and ground state.", "r²SCAN+U can choose the wrong magnetic order, or give one to a crystal that really has none.", "A U can give moments to a compound with one d electron that really has none, as it does the metal SrVO₃, and VO₂, whose ions really pair."], "caution": "Some of these results are doubtful; see the notes after them.", "structure": {"cell": {"a": 7.674, "b": 6.349, "c": 10.287, "beta": 97.98}, "sites": [["Ti", "2a", 0, 0, 0], ["Ti", "2e", 0.2103, 0.25, 0.5568], ["Ti", "2e", 0.6464, 0.25, 0.8139], ["P", "2e", 0.2635, 0.25, 0.2311], ["P", "2e", 0.3002, 0.25, 0.8749], ["P", "2e", 0.7837, 0.25, 0.5196], ["O", "2e", 0.0909, 0.25, 0.1315], ["O", "2e", 0.2142, 0.25, 0.3731], ["O", "2e", 0.3379, 0.25, 0.7285], ["O", "2e", 0.4913, 0.25, 0.9448], ["O", "2e", 0.6655, 0.25, 0.6248], ["O", "2e", 0.8628, 0.25, 0.9009], ["O", "2e", 0.9818, 0.25, 0.5847], ["O", "4f", 0.1992, 0.0534, 0.903], ["O", "4f", 0.2451, 0.5518, 0.5643], ["O", "4f", 0.3682, 0.0541, 0.2087]], "relaxed_in": "r²SCAN+U (U = 1.4 eV on Ti)", "starting_structure": "a calculated one from the Materials Project"}, "values": {"electron_mass_mₑ": 8.6, "electron_masses_by_direction_mₑ": {"along b": 3.0, "across that direction": "over 50"}, "electron_density_of_states_mass_mₑ": 16, "effective_density_of_conduction_states_at_300_K_per_cm3": 1.7e+21, "conduction_bottom_at": "near k = (0.42, 0.4, 0)", "distance_to_the_next_conduction_band_of_its_spin_eV": 0.0, "hole_mass_mₑ": 11, "hole_masses_by_direction_mₑ": {"along b": 3.7, "at 11° from [101]": "over 50", "at 5° from [10−1]": "over 50"}, "hole_density_of_states_mass_mₑ": 10, "effective_density_of_valence_states_at_300_K_per_cm3": 8.3e+20, "valence_top_at": "zone-boundary point k = (0, 0.5, 0.5)", "distance_to_the_next_valence_band_of_its_spin_eV": 2.14}, "ground_state": {"method": "r²SCAN+U", "program": "dft", "energy_above_hull_meV_per_atom": 33, "magnetic_order": "antiferromagnetic"}, "notes_on_the_results": {"notes": ["Electrons, whose edge lies at a point near k = (0.42, 0.4, 0): 2.95 mₑ along b and over 190 across that direction, with a harmonic mean of 8.62. Their density-of-states mass, with all bands and valleys, is 16.4 mₑ. At the edge's own wavevector, the next band of its spin lies 0.08 eV higher. Among the states within 0.1 eV of the edge, that vertical distance falls to zero.", "Holes, whose edge lies at the zone-boundary point k = (0, 0.5, 0.5): 3.73 mₑ along b, 150 at 11° from [101] and 660 at 5° from [10−1], with a harmonic mean of 10.9. Their density-of-states mass, with all bands and valleys, is 10.3 mₑ. At the edge's own wavevector, the next band of its spin lies 2.48 eV lower. Among the states within 0.1 eV of the edge, that vertical distance falls to about 2.14 eV.", "The gap of these bands, 1.07 eV, is well under HSE06's, 1.91, but HSE06 can overstate the gaps of such compounds, so either may be the nearer."], "on_the_method": {"known_error": "We have no test on magnets or on bands as narrow as its electrons' and holes', whose masses depend strongly on the functional and the U, and whose real carriers often hop as small polarons."}}, "run_times": {"this_property": ["r²SCAN+U single point with band energies, 6 runs (38 atoms, 72 k-points, spin-polarised): from 43 s (bands at 2 k-points) to 2.7 min (bands at 320 k-points) on 16 vCPUs, summing to 11 min.", "BoltzTraP2, band interpolation and Boltzmann transport (38 atoms, 14 bands, 596 irreducible k-points): 8 s on 4 vCPUs (AMD EPYC).", "Together these used 3.0 vCPU-hours."]}}